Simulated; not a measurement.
{"formula": "FeNi3Pd", "space_group": "P-1", "property": "electric field gradients and quadrupole couplings", "method": {"name": "r²SCAN", "program": "our DFT code", "known_error": "In our tests on 74 crystals, none a known magnet or with a U, 83 quadrupole couplings lay typically 10% from the measured ones, but small ones can be far off, and in four salts with nearly degenerate d orbitals Fe's Mössbauer splittings were mostly 1.6 to 3 times too large."}, "notes": ["The gradients are for atoms at rest. Vzz is the tensor's principal value of largest size. A coupling is the size of eQVzz/h, for the isotope's tabulated quadrupole moment Q (Stone, IAEA, INDC(NDS)-0833, 2021). A site's number counts its element's sites in the structure's order.", "The gradients are those of the magnetic state, whose order, uneven filling of the orbitals or slight distortion can give a site a gradient or an asymmetry that the structure's symmetry forbids. Where it makes a site's atoms differ, the largest is given. An NQR line leaves out the hyperfine field of that order, which would split it.", "The remaining notes are on the crystal's structure and ground state.", "r²SCAN puts the magnetic metals Cr, Fe and Co too low in energy beside many of their compounds, so one that has been made can seem unstable, most of all where that element is among its competing phases.", "r²SCAN can give a metal moments that are too large, or that the real one lacks, and can choose the wrong order."], "caution": "Some of these results are doubtful; see the notes after them.", "structure": {"cell": {"a": 4.411, "b": 5.165, "c": 5.653, "alpha": 76.83, "beta": 75.74, "gamma": 73.37}, "sites": [["Fe", "2i", 0.2189, 0.2931, 0.587], ["Ni", "2i", 0.199, 0.7982, 0.5913], ["Ni", "2i", 0.4038, 0.5944, 0.2103], ["Ni", "2i", 0.4064, 0.0942, 0.2101], ["Pd", "1a", 0, 0, 0], ["Pd", "1c", 0, 0.5, 0]], "relaxed_in": "r²SCAN", "starting_structure": "a calculated one from the Alexandria database"}, "values": {"sites": {"Fe": {"Vzz_1e21_V_per_m2": -1.16, "asymmetry": 0.61}, "Ni1": {"Vzz_1e21_V_per_m2": -1.62, "asymmetry": 0.74, "Vzz_axis": "at 18° to its shortest bond (to Fe)", "isotope": "61Ni", "quadrupole_coupling_size_MHz": 6.34, "highest_NQR_line_MHz": 3.45}, "Ni2": {"Vzz_1e21_V_per_m2": -2.42, "asymmetry": 0.41, "Vzz_axis": "at 75° to its shortest bond (to Fe)", "isotope": "61Ni", "quadrupole_coupling_size_MHz": 9.48, "highest_NQR_line_MHz": 4.87}, "Ni3": {"Vzz_1e21_V_per_m2": 1.65, "asymmetry": 0.77, "Vzz_axis": "at 75° to its shortest bond (to Fe)", "isotope": "61Ni", "quadrupole_coupling_size_MHz": 6.46, "highest_NQR_line_MHz": 3.53}, "Pd1": {"Vzz_1e21_V_per_m2": -3.07, "asymmetry": 0.61, "isotope": "105Pd", "quadrupole_coupling_size_MHz": 49.1, "highest_NQR_line_MHz": 13.8}, "Pd2": {"Vzz_1e21_V_per_m2": 2.34, "asymmetry": 0.57, "isotope": "105Pd", "quadrupole_coupling_size_MHz": 37.4, "highest_NQR_line_MHz": 10.6}}}, "ground_state": {"method": "r²SCAN", "program": "our DFT code", "energy_above_hull_meV_per_atom": 73, "magnetic_order": "ferromagnetic"}, "notes_on_the_results": {"notes": ["By Löwdin's projections, Ni1's d orbitals hold 8.81 electrons, and dxy + dx²−y² − (dxz + dyz)/2 − dz² is −0.05, with z along the axis of Vzz; Ni2's d orbitals hold 8.81 electrons, and dxy + dx²−y² − (dxz + dyz)/2 − dz² is −0.06, with z along the axis of Vzz; Ni3's d orbitals hold 8.81 electrons, and dxy + dx²−y² − (dxz + dyz)/2 − dz² is +0.05, with z along the axis of Vzz. These counts move charge from anions to cations, so they compare only between sites with like neighbours, and to about 0.03 electron. A positive imbalance makes Vzz more positive, but uneven p orbitals, which aren't counted, often outweigh it.", "The gradient at Pd1 and Pd2 is what is left of large parts that cancel. In our repeats of gradients over 0.3 × 10²¹ V/m² that passed our other checks, our DFT code's and VASP's sizes differed by over a quarter at 3 of 36 sites of Pd and 12 of 55 of Pt.", "The gradient at Ni1, Ni2 and Ni3 is less sure than the known error says. In our repeats of gradients over 0.3 × 10²¹ V/m² that passed our other checks, our DFT code's and VASP's sizes differed by over a quarter at 17 of 48 sites of Ni and 12 of 44 of Ir, against 4% of all others.", "At Fe, Pd1 and Pd2, a coarser mesh of k-points may change the gradient by up to a quarter, or by 0.04 × 10²¹ V/m² where it is small."]}, "run_times": {"this_property": ["Our DFT code, r²SCAN single point with electric field gradients, 2 runs (10 atoms, spin-polarised): 6.1 min (1,650 k-points) and 25 min (3,360 k-points) on 16 vCPUs (AMD EPYC).", "Our DFT code, r²SCAN single point (10 atoms, 704 k-points, spin-polarised): 1.8 min on 16 vCPUs (AMD EPYC).", "Together these used 8.8 vCPU-hours."]}}